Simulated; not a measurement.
{"formula": "K3Fe2Br8", "space_group": "P-1", "property": "altermagnetism and spin splitting", "method": {"name": "r²SCAN+U+rVV10 (U = 2.5 eV on Fe)", "program": "dft", "known_error": "Its classing of a given order agreed with a second analysis for all 137 antiferromagnets in our tests, so it is as sure as the calculated order and structure."}, "notes": ["These values belong to the calculated collinear order, which may well not be the real one, and another order would have others.", "The remaining notes are on the crystal's structure and ground state.", "r²SCAN+U+rVV10 can choose the wrong magnetic order, or give one to a crystal that really has none.", "With a U, an order of the d orbitals can distort a crystal far more than it really does."], "caution": "The crystal's structure or ground state is in some doubt; see the notes after the results.", "structure": {"cell": {"a": 7.397, "b": 7.417, "c": 9.925, "alpha": 111.57, "beta": 90.21, "gamma": 119.52}, "sites": [["K", "1a", 0, 0, 0], ["K", "2i", 0.2009, 0.4023, 0.6014], ["Fe", "2i", 0.4093, 0.8154, 0.2212], ["Br", "2i", 0.2002, 0.5243, 0.3046], ["Br", "2i", 0.2165, 0.0142, 0.6878], ["Br", "2i", 0.3227, 0.6404, 0.9569], ["Br", "2i", 0.3303, 0.1105, 0.3119]], "relaxed_in": "r²SCAN+U+rVV10 (U = 2.5 eV on Fe)", "starting_structure": "a calculated one from the Alexandria database"}, "values": {"is_altermagnet": false, "largest_spin_moment_within_a_sphere_μB": 3.74}, "ground_state": {"method": "r²SCAN+U+rVV10", "program": "dft", "energy_above_hull_meV_per_atom": 55, "magnetic_order": "antiferromagnetic", "kind_of_order_is_decided_in_this_method": false}, "notes_on_the_results": {"notes": ["In the calculated order, spins are parallel out to 5.82 Å, and opposed in all of the Fe–Fe pairs at 5.84 Å and in none at 5.88 Å. The real crystal's pattern can be another.", "It isn't an altermagnet, since a translation takes one spin's atoms to the other's, which makes the two spins' bands the same at every k-point. None of the orders that were searched is one.", "The remaining notes are on the crystal's structure and ground state.", "The crystal's relaxation began in space group R-3m with 13 atoms in the primitive cell, and didn't keep that symmetry.", "The magnetic order is undecided, since the lowest states are too close to rank with confidence.", "The ground state's Fermi level lies less than 0.1 eV above a gap of about 1.0 eV, with 2 electrons between them for every 26 atoms, and less than 0.1 eV below a gap of about 1.7 eV, with 2 holes between them for every 26 atoms.", "The crystal comes out as a metal with its U, which suits insulators: a U favours moments, and an order of charges or orbitals that would open a gap can be missed."]}}